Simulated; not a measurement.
{"formula": "AgBiTeSe", "space_group": "P6_3mc", "property": "electronic permittivity and Born charges", "method": {"name": "HSE06 perturbation theory, with the ions held, on the structure from r²SCAN+rVV10", "program": "dft", "known_error": "In our tests of HSE06 on 19 crystals without moments, the electronic permittivity was typically 2% from the measured one, and at worst 35% too low."}, "notes": ["The structure's stability wasn't tested in HSE06.", "The remaining notes are on the crystal's structure and ground state.", "The ground state's two gaps alone don't show whether spin–orbit coupling has inverted the bands.", "r²SCAN+rVV10 puts Cu's and Ag's filled d levels too high, so such a compound's gap is typically 0.6 to 1.1 eV too narrow, and can close.", "With spin–orbit coupling a gap in r²SCAN+rVV10 is usually too narrow, unless the bands are inverted, so it needn't be nearer the real one than the gap without."], "caution": "Some of these results are doubtful; see the notes after them.", "structure": {"cell": {"a": 4.369, "c": 14.462}, "sites": [["Ag", "2a", 0, 0, 0], ["Bi", "2b", "1/3", "2/3", 0.2229], ["Te", "2b", "1/3", "2/3", 0.5858], ["Se", "2a", 0, 0, 0.3213]], "relaxed_in": "r²SCAN+rVV10", "starting_structure": "a calculated one from the Alexandria database"}, "values": {"electronic_permittivity": null, "refractive_index": null, "principal_refractive_indices": null, "birefringence": null, "reflectance_below_the_gap": null, "electronic_polarisability_Å3_per_formula_unit": null, "electronic_permittivity_tensor": null, "born_charges_e": null}, "ground_state": {"method": "r²SCAN+rVV10", "program": "dft", "energy_above_hull_meV_per_atom": 42, "magnetic_order": "none"}, "notes_on_the_results": {"notes": ["The field's first k-mesh was too coarse, so HSE06's response is from a finer one.", "The numbers that follow are only as calculated, and are too unsure to count as results. The response to a field didn't converge with the k-points of our usual mesh, nor with those of a finer one. The DFT code puts the error of ε∞ at 2.", "Electronic permittivity ε∞, with the ions held: 17.80 in the plane of a and b and 9.98 along c, with a mean of 15.20. Well below the gap and above the vibrations, the mean gives a refractive index of 3.898, and the birefringence is 1.060, with the lower index for a field along c.", "Born charges in e, as means over directions: Ag +1.66, Bi +5.58 (principal values +1.89, +7.42 and +7.42), Te −3.50 (principal values −4.28, −4.28 and −1.94), Se −3.75 (principal values −4.79, −4.79 and −1.67).", "Where the gap without exact exchange is narrow or closed, as it is here, HSE06's electronic permittivity can be far off.", "Spin–orbit coupling more than halves the gap in r²SCAN+rVV10, so these values, which leave it out, may be far off."]}, "run_times": {"this_property": ["HSE06 single point (8 atoms, 50 k-points): 34 s on 16 vCPUs (Intel Xeon).", "HSE06 DFPT permittivity and Born charges with their ground state, 2 runs (8 atoms, 400-point k-mesh for the field's response in a reduced basis, 9-point k-mesh for the exact exchange in that response): 20 min (50 k-points) and 32 min (192 k-points) on 32 vCPUs (Intel Xeon).", "Together these used 28 vCPU-hours."]}}